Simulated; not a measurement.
{"formula": "Sr3Pd2Cu3", "space_group": "Cmcm", "property": "electric field gradients and quadrupole couplings", "method": {"name": "r²SCAN", "program": "our DFT code", "known_error": "In our tests on 74 crystals, 83 quadrupole couplings of various elements lay typically 10% from the measured ones, and within 25% four times in five, though small ones can be far off."}, "notes": ["The gradients are for atoms at rest. Vzz is the tensor's principal value of largest size. A coupling is the size of eQVzz/h, for the isotope's tabulated quadrupole moment Q (Stone, IAEA, INDC(NDS)-0833, 2021). A site's number counts its element's sites in the structure's order.", "The gradient at Pd is what is left of large parts that cancel. In our repeats of gradients over 0.3 × 10²¹ V/m² that passed our other checks, our DFT code's and VASP's sizes differed by over a quarter at 3 of 36 sites of Pd and 12 of 55 of Pt."], "caution": "Some of these results are doubtful; see the notes after them.", "structure": {"cell": {"a": 4.321, "b": 11.142, "c": 15.971}, "sites": [["Sr", "4c", 0, 0.0735, 0.25], ["Sr", "8f", 0, 0.3603, 0.0877], ["Pd", "8f", 0, 0.3473, 0.6165], ["Cu", "4c", 0, 0.7784, 0.25], ["Cu", "8f", 0, 0.0742, 0.0541]], "relaxed_in": "r²SCAN", "starting_structure": "a calculated one from the Alexandria database"}, "values": {"sites": {"Sr1": {"Vzz_1e21_V_per_m2": -3.52, "asymmetry": 0.81, "isotope": "87Sr", "quadrupole_coupling_size_MHz": 26.0, "highest_NQR_line_MHz": 4.09}, "Sr2": {"Vzz_1e21_V_per_m2": -4.66, "asymmetry": 0.38, "isotope": "87Sr", "quadrupole_coupling_size_MHz": 34.4, "highest_NQR_line_MHz": 5.66}, "Pd": {"Vzz_1e21_V_per_m2": 6.72, "asymmetry": 0.43, "isotope": "105Pd", "quadrupole_coupling_size_MHz": 107, "highest_NQR_line_MHz": 31.1}, "Cu1": {"Vzz_1e21_V_per_m2": -4.4, "asymmetry": 0.45, "Vzz_axis": "along c", "isotope": "63Cu", "quadrupole_coupling_size_MHz": 23.4, "highest_NQR_line_MHz": 12.1}, "Cu2": {"Vzz_1e21_V_per_m2": 5.48, "asymmetry": 0.37, "Vzz_axis": "at 89° to its shortest bond (to Cu)", "isotope": "63Cu", "quadrupole_coupling_size_MHz": 29.1, "highest_NQR_line_MHz": 14.9}}}, "ground_state": {"method": "r²SCAN", "program": "our DFT code", "energy_above_hull_meV_per_atom": 44, "magnetic_order": "none"}, "notes_on_the_results": {"notes": ["By Löwdin's projections, Cu1's d orbitals hold 9.80 electrons, and dxy + dx²−y² − (dxz + dyz)/2 − dz² is +0.02, with z along the axis of Vzz; Cu2's d orbitals hold 9.78 electrons, and dxy + dx²−y² − (dxz + dyz)/2 − dz² is −0.02, with z along the axis of Vzz. These counts move charge from anions to cations, so they compare only between sites with like neighbours, and to about 0.03 electron. A positive imbalance makes Vzz more positive, but uneven p orbitals, which aren't counted, often outweigh it.", "At Sr1, Sr2 and Pd, a coarser mesh of k-points may change the gradient by up to a quarter, or by 0.04 × 10²¹ V/m² where it is small.", "Where the asymmetry is near 1, Vzz's sign and axis say little."]}, "run_times": {"this_property": ["Our DFT code, r²SCAN single point with electric field gradients, 2 runs (16 atoms): 18 s (288 k-points) and 26 s (480 k-points) on 16 vCPUs (AMD EPYC).", "Our DFT code, r²SCAN single point (16 atoms, 288 k-points): 22 s on 16 vCPUs (AMD EPYC).", "Together these used 18 vCPU-minutes."]}}